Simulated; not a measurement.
{"material": "rutile TiO₂ with 1 La for Ti and 1 Ta for Ti in 16 formula units, in the lowest arrangement found, stress-free", "wanted": "its energy against competing phases", "series": ["rutile TiO₂ with 1 M for Ti and 1 Ta for Ti in 16 formula units, in the lowest arrangement found, stress-free: M changes", "rutile TiO₂ with 1 La for Ti in 16 formula units, made neutral, in the lowest arrangement found, stress-free: what makes it neutral changes", "rutile TiO₂ with 1 La for Ti and 1 M for Ti in 16 formula units, in the lowest arrangement found, stress-free: M changes", "rutile TiO₂ with n times 1 La for Ti and 1 Ta for Ti, in the lowest arrangement found, stress-free: the share changes"], "method": "Plane-wave PAW DFT in VASP 6.6.1 (a patched build, r10), at 0 K and without spin, in a neutral periodic cell, Ti₁₄LaTaO₃₂. It has a cutoff of 600 eV, mostly the GW potentials, a correction for Pulay stress, and 8 k-points, moved a quarter of a step off Γ. The learned potential PET-MAD relaxed all 6 distinct arrangements of the added and missing atoms. It then searched for distortions from 190 shaken starts, and PBEsol relaxed its lowest 6 minima and went on from the lowest. The arrangements had two searches, of which the second and longer favoured symmetric ones, and replaced the first only if PBEsol put it 3 meV per formula unit lower. Each functional relaxed the atoms and the lattice itself, and went on downhill wherever a vibration at Γ was unstable, alone or with a strain, whose stiffness was taken from the learned potential. So only distortions with this cell's period were tried. Each other phase has its own search and relaxations, in a cell and on a k-mesh of its own. The α-PbO₂-type cell had no test of its vibrations in DFT. HSE06's energies are for the r²SCAN+rVV10 structures, as PBEsol's on a fine k-mesh plus the hybrid's change from it on a coarse one.", "definitions": "A formula unit is that of the undoped host, TiO₂, with its share of any added or missing atoms. Energies have no zero-point or thermal part, and no surfaces. A cell's framework is the bonds of the cations on Ti's sites, up to 1.3 times each one's mean length. The cell counts as its phase while it keeps most of the ideal framework's bonds, gains few others, and keeps roughly its shape, so it may be tilted, distorted, or rebuilt around a dopant. Coordinations are Hoppe's effective ones.", "known_errors": ["Against measurements, where the first method is judged by marks that were set beforehand.", "The enthalpy from undoped rutile to anatase, brookite and α-PbO₂-type TiO₂, in r²SCAN+rVV10, PBEsol, the LDA and HSE06: 3 changes are off by 169%, 287%, 240% and 305% of their mean size (mark 50%); the sign is right in 0, 0, 0 and 0 of 3 (mark 100%). That misses.", "Every method here puts undoped anatase, brookite and α-PbO₂-type TiO₂ below rutile, though all three are measured to lie above it.", "In four cases, finer k-meshes moved these energies by up to 1.5 meV per formula unit (6% of that difference), and HSE06's by up to 4 meV (1% of that one).", "A doped cell is one arrangement, and not an average over them. So the arrangement, and the cell's shape, can decide the sign of a change, and of a trend with the share.", "The learned potential slightly favours polar forms. Of the first 135 cells that were searched again from another seed, two ended lower, by 1 and 4 meV per formula unit. "], "doubts": ["Some of these results are doubtful; see the notes after them."], "the anatase phase's energy over the rutile one's, in meV per formula unit": {"r²SCAN+rVV10": 0.8, "PBEsol": -59.2, "LDA": -25.4, "HSE06": -101.2, "methods_agree_on_the_sign": "too close to tell"}, "the α-PbO₂-type phase's energy over the rutile one's, in meV per formula unit": {"r²SCAN+rVV10": -73.3, "PBEsol": -62.8, "LDA": -80.4, "HSE06": -49.2, "methods_agree_on_the_sign": "yes"}, "changes": {"from": "rutile TiO₂, stress-free", "the anatase phase's energy over the rutile one's, in meV per formula unit": {"r²SCAN+rVV10": 5.1, "PBEsol": 3.6, "LDA": 9.2, "HSE06": -9.9, "methods_agree_on_the_sign": "no"}, "the α-PbO₂-type phase's energy over the rutile one's, in meV per formula unit": {"r²SCAN+rVV10": -46.7, "PBEsol": -40.4, "LDA": -51.9, "HSE06": -43.0, "methods_agree_on_the_sign": "yes"}}, "each_phase_in_r²SCAN+rVV10": {"rutile": {"space_group": "P1", "a_b_c_A": [4.634, 4.647, 3.023], "volume_per_formula_unit_A3": 32.54, "mean_bond_A_and_coordination": {"Ti": [1.949, 5.6], "Ta": [1.98, 5.9], "La": [2.311, 6.1]}, "framework's_bonds": {"ideal": 96, "lost": 0, "new": 1}, "largest_shift_from_an_ideal_site_A": 0.5, "HSE06_gap_eV": 3.54}, "anatase": {"space_group": "C2", "a_b_c_A": [3.796, 3.796, 10.029], "volume_per_formula_unit_A3": 36.13, "mean_bond_A_and_coordination": {"Ti": [1.933, 5.6], "Ta": [1.981, 5.8], "La": [2.341, 6.0]}, "framework's_bonds": {"ideal": 96, "lost": 2, "new": 0}, "largest_shift_from_an_ideal_site_A": 0.67, "HSE06_gap_eV": 3.48}, "α-PbO₂-type": {"space_group": "P1", "a_b_c_A": [4.611, 5.522, 4.959], "volume_per_formula_unit_A3": 31.56, "mean_bond_A_and_coordination": {"Ti": [1.94, 5.4], "Ta": [2.021, 6.1], "La": [2.35, 6.4]}, "framework's_bonds": {"ideal": 96, "lost": 0, "new": 3}, "largest_shift_from_an_ideal_site_A": 0.77, "HSE06_gap_eV": 4.25}}, "notes_on_the_results": {"doubts": ["The rutile cell is partly rebuilt, since its framework has 1 bond that the ideal phase lacks.", "The α-PbO₂-type cell is partly rebuilt, since its framework has 3 bonds that the ideal phase lacks."]}, "run_times": ["a search with the learned potential PET-MAD, 3 runs (48 atoms): 229 to 336 s each on 16 vCPUs (AMD EPYC).", "a search with the learned potential PET-MAD, 3 runs (48 atoms): 306 to 509 s each on 32 vCPUs (AMD EPYC).", "PBEsol relaxation in VASP, 21 runs (48 atoms): 109 to 1,291 s each on 32 vCPUs (AMD EPYC, Intel Xeon).", "PBEsol forces on displaced atoms in VASP, 30 runs (48 atoms): 1,273 to 4,309 s each on 32 vCPUs (AMD EPYC, Intel Xeon).", "r²SCAN+rVV10 relaxation in VASP, 5 runs (48 atoms): 714 to 1,695 s each on 32 vCPUs (AMD EPYC, Intel Xeon).", "PBEsol permittivity and Born charges by perturbation theory in VASP, 3 runs (48 atoms): 2,439 to 7,185 s each on 32 vCPUs (AMD EPYC, Intel Xeon).", "r²SCAN+rVV10 forces on displaced atoms in VASP, 15 runs (48 atoms): 846 to 2,835 s each on 32 vCPUs (AMD EPYC, Intel Xeon).", "r²SCAN+rVV10 relaxation under constant forces in VASP, 5 runs (48 atoms): 1,987 to 3,078 s each on 32 vCPUs (AMD EPYC, Intel Xeon).", "r²SCAN+rVV10 levels on a fine mesh in VASP (48 atoms): 1,661 s on 32 vCPUs (AMD EPYC).", "PBEsol relaxation under constant forces in VASP, 2 runs (48 atoms): 802 to 1,190 s each on 32 vCPUs (AMD EPYC, Intel Xeon).", "PBEsol levels on a fine mesh in VASP, 4 runs (48 atoms): 814 to 1,546 s each on 32 vCPUs (AMD EPYC, Intel Xeon).", "LDA relaxation in VASP, 3 runs (48 atoms): 422 to 1,139 s each on 32 vCPUs (AMD EPYC, Intel Xeon).", "LDA forces on displaced atoms in VASP, 12 runs (48 atoms): 261 to 1,887 s each on 32 vCPUs (AMD EPYC, Intel Xeon).", "LDA permittivity and Born charges by perturbation theory in VASP (48 atoms): 2,742 s on 32 vCPUs (AMD EPYC).", "LDA relaxation under constant forces in VASP, 3 runs (48 atoms): 286 to 1,336 s each on 32 vCPUs (AMD EPYC, Intel Xeon).", "LDA levels on a fine mesh in VASP (48 atoms): 1,363 s on 32 vCPUs (AMD EPYC).", "HSE06 single point in VASP, 3 runs (48 atoms): 4,103 to 8,133 s each on 32 vCPUs (AMD EPYC).", "dielectric-dependent hybrid single point in VASP (48 atoms): 3,348 s on 32 vCPUs (AMD EPYC)."]}